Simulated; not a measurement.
{"formula": "MnZn2Ga", "space_group": "P4/mmm", "property": "magnetic moments under pressure", "method": {"name": "r²SCAN, from cells of slightly less and more volume with the shape and atoms relaxed, at 0 K", "program": "dft", "known_error": "In our tests of r²SCAN on three strongly magnetic metals, the net moment's fall with pressure was within 12% of the measured one in two of them, but three times too small in YFe₂, and in 29 crystals whose d ln m/d ln V was 1 or more, another meta-GGA found no magnetic order in half, and typically differed by a factor of two in the rest."}, "notes": ["The remaining notes are on the crystal's structure and ground state.", "r²SCAN can give a metal moments that are too large, or that the real one lacks, and can choose the wrong order."], "caution": "The crystal's structure or ground state is in some doubt; see the notes after the results.", "structure": {"cell": {"a": 3.781, "c": 3.911}, "sites": [["Mn", "1a", 0, 0, 0], ["Zn", "2e", 0, 0.5, 0.5], ["Ga", "1c", 0.5, 0.5, 0]], "relaxed_in": "r²SCAN", "starting_structure": "a calculated one from the Alexandria database"}, "values": {"log_moment_slope_with_log_volume": 0.96, "hydrostatic_bulk_modulus_GPa": 89.7}, "ground_state": {"method": "r²SCAN", "program": "dft", "energy_above_hull_meV_per_atom": 0, "magnetic_order": "ferromagnetic", "kind_of_order_is_decided_in_this_method": false}, "notes_on_the_results": {"notes": ["With 2% less and more volume (steps of 0.02 in ln V), and the shape and atoms relaxed, in the same magnetic order, the pressure changes by +1.88 and −1.70 GPa, which is a bulk modulus of 89.7 GPa. Each 1% of volume changes a by 0.35% and c by 0.30%.", "The integral of the spin density's size, which is 1.00 μB per atom, changes by −1.97% when squeezed and by +1.87% when stretched, so d ln m/d ln V is 0.96. The net moment changes by −0.063 and +0.061 μB per formula unit.", "The remaining notes are on the crystal's structure and ground state.", "The magnetic order is undecided, since the lowest states are too close to rank with confidence."]}, "run_times": {"this_property": ["r²SCAN relaxation in a fixed cell, 7 runs (4 atoms, 3,718 k-points, spin-polarised, 1 step): 6 to 23 s each on 16 vCPUs, summing to 79 s."]}}